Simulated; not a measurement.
{"what": "Modifying a surface, as before an etch: added HF, on bare amorphous Al₂O₃", "coverage": "6 HF molecules in the cell, which is 5.4 per nm²", "series": "The coverage changes, through 1, 3, 6, 8, 11 and 16 in the cell.", "method": "Plane-wave PAW DFT in our DFT code, with a smooth cutoff centred on 570 eV, a Γ-centred 2×2 mesh, a dipole correction, and Gaussian smearing of 0.02 eV, extrapolated to zero. Slabs and gases were relaxed in r²SCAN+rVV10. RPBE, rev-vdW-DF2 and HSE06 are single points on the r²SCAN+rVV10 structures and lattice, and of those only rev-vdW-DF2 has dispersion. The cell keeps the untreated lattice, so a modified layer can be strained. Energies have no zero-point, thermal or spin–orbit terms, and none is a barrier. Each slab's energy had a search for lower electronic states, spin-polarised ones included (a lighter one in HSE06). Each gas is the lowest of a few shapes, in each functional's own lowest spin, which needn't be the measured ground state.", "starting_surface": "Al₃₆H₆O₅₇, over 110.9 Å². The slab was cut from a glass that the learned potential PET-MAD-S 1.6 quenched from the melt, and that r²SCAN+rVV10 relaxed to zero stress. Its lower part is held, and carries three split water molecules. That potential placed the water, and annealed the slab, and r²SCAN+rVV10 then chose among several forms. This is one patch of 1.1 nm² of one glass, whose sites differ from each other and from other patches'.", "search": "Basin hopping with short anneals, on the learned potentials PET-MAD-XS and PET-MAD-S (1.6), which have no spin, tried 8,897 structures, with the added atoms on the surface, in its bonds and beneath it. From the lowest, 400 more were tried on another learned potential. The lowest structures with other added elements were also tried here, first on a learned potential. The surface's own atoms could move, but none was added or lost. A structure didn't count if a molecule had come off (but for a hydride that hydrogen bonds hold), if two like added atoms had bonded, if one lay among the held atoms, or if it stood over 6 Å above the starting top. DFT calculated 21 of them and relaxed 16, with PET-MAD-S choosing the optimiser's steps. The lowest in this cell needn't be the real surface's form, nor one that it can reach.", "known_errors": "This surface's values haven't been checked against measurements. On elemental metals, r²SCAN+rVV10 overbound 14 measured adatoms by a mean 12% of their bonds (0.41 eV), and RPBE erred by 5%. Against nine measured enthalpies of reactions among main-group gases, the bare electronic energies were off by a mean 2% (0.16 eV) in r²SCAN+rVV10, 8% in RPBE, 5% in rev-vdW-DF2 and 2% in HSE06. Against four of tungsten's fluorides, which also lack spin–orbit coupling, r²SCAN+rVV10 overbound by a mean 7% (0.9 eV). Removal energies haven't been checked against measurements, and aren't etch rates. They can jump by several eV between coverages, with how well the hole heals. Of about 1,600 whose remaining atoms another calculation also reached, a fifth were over 10% lower with the rest in its lowest known form. RPBE's removal energies can be far below the others'. In one test each on Si, TiN and HfO₂, relaxing the slabs in RPBE at its own volume raised them by 1, 5 and 19% (up to 0.65 eV), which closed under a fifth of that difference. A second search, twice as hard and from another seed, ended over 0.05 eV a cell above or below the first in 3 of 78 plain overlayers, and in 33 of 76 rebuilt layers. Those 33 differed by a median 3% of the mean reaction energy (0.04 eV), and four by over 10%. On the same structures and one k-point, VASP differed from our DFT code by a mean 0.7% in both 173 reaction energies (0.01 eV) and 100 removal energies (0.03 eV). Lower structures can still have been missed. A rebuilt layer's shift of levels depends on the structure that its search ended in, which all the methods share. In 76 such layers a second search moved it by a mean 22% (0.24 eV) in r²SCAN+rVV10, and by up to 2 eV, with a change of sign. It moved 78 plain overlayers' shifts by a mean 4%, and seven of those by 0.05 to 0.5 eV.", "doubts": ["Some of these results are doubtful; see the notes after them."], "lowest_structure_in_r²SCAN+rVV10": "Back bonds broken in the cell: 5. Added atoms that lie beneath a neighbour, other than H on N, O or a halogen: 1. Atoms other than H, N, O, S and halogens that lie over 1.2 Å from the starting places that they best match: 1 Al (up to 1.5 Å). Still whole: 0 of the 6 HF. New bonds among the surface's own atoms: 4 Al–O.", "reaction_energies_eV (negative is downhill)": [{"reaction": "HF(g) → HF(surface, split or whole)", "mean_from_the_starting_surface": {"r²SCAN+rVV10": -1.89, "RPBE": -1.16, "rev-vdW-DF2": -1.65, "HSE06": -1.58}, "methods_on_its_sign": "they agree", "mean_from_3_to_6_in_the_cell": {"r²SCAN+rVV10": -1.41, "RPBE": -0.46, "rev-vdW-DF2": -1.13, "HSE06": -0.99}}], "taking_off_an_atom": {"about": "The energy to take one atom of the surface into the gas, alone or with ligands from within 5 Å. PET-MAD-S ranked up to 12 unlike atoms that have enough within that reach, mostly with only their own and the nearest others, and DFT relaxed what the easiest of those left behind. That had no further search, so each value is an upper bound on its reaction's energy in this cell. A lone atom was taken from a modified site. Bonds and moves are net changes, since a like atom can drop into the hole. Only these products were tried.", "from_this_surface": [{"leaves_as": "AlF₃(g)", "its_unpaired_electrons_in_r²SCAN+rVV10": 0, "energy_eV": {"r²SCAN+rVV10": 5.78, "RPBE": 3.37, "rev-vdW-DF2": 4.99, "HSE06": 4.85}, "methods_on_the_sign": "they agree", "bonds_cut": {"Al–O": 3, "Al–F": 4}, "net_bonds_gained_by_the_rest": {"Al–O": 3}, "its_ligands": "It had 1 of its 3 ligands, and took 2 from other atoms.", "atoms_tried": 9, "largest_move_of_the_rest_Å": 1.69}, {"leaves_as": "H₂O(g)", "its_unpaired_electrons_in_r²SCAN+rVV10": 0, "energy_eV": {"r²SCAN+rVV10": 1.44, "RPBE": -0.02, "rev-vdW-DF2": 1.05, "HSE06": 0.87}, "methods_on_the_sign": "too near zero to tell", "bonds_cut": {"Al–O": 3, "O–H": 2}, "net_bonds_gained_by_the_rest": {"Al–O": 2, "Al–F": -1}, "its_ligands": "It had none of its 2 ligands, and took 2 from other atoms.", "atoms_tried": 12, "largest_move_of_the_rest_Å": 2.41}]}, "the_modified_layer": {"about": "All in r²SCAN+rVV10, as means over each group. For the surface's own atoms, two numbers are the values before and after the modification. Bonds are judged by distance. A back bond joins two of the starting surface's atoms, other than H and terminal groups, and counts as broken once it's 25% longer or another atom has gone into it. ICOHP (more negative for a stronger covalent bond, and not a bond energy) and the bond order ICOBI come from our DFT code's own, still provisional projection, and compare only between bonds of the same elements. Bader's charges are left out where their basins are in doubt. Löwdin's depend on the projection, and show only trends.", "added_atoms": [{"atoms": "3 F, bonded to 2 Al", "height_over_those_Å": 0.4, "Bader_charge_e": -0.92, "Löwdin_charge_e": -0.47, "F–Al": {"length_Å": 1.955, "range_Å": [1.78, 2.34], "ICOHP_eV": -3.97, "ICOBI": 0.28}}, {"atoms": "2 F, bonded to 1 Al", "height_over_those_Å": 1.46, "Bader_charge_e": -0.88, "Löwdin_charge_e": -0.54, "F–Al": {"length_Å": 1.686, "range_Å": [1.66, 1.71], "ICOHP_eV": -7.23, "ICOBI": 0.57}}, {"atoms": "1 F, bonded to 2 Al, with at least one of those over 0.6 Å above it", "height_over_those_Å": -0.55, "Bader_charge_e": -0.92, "Löwdin_charge_e": -0.46, "F–Al": {"length_Å": 1.827, "range_Å": [1.75, 1.9], "ICOHP_eV": -4.92, "ICOBI": 0.36}}, {"atoms": "6 H, bonded to 1 O", "height_over_those_Å": 0.26, "Bader_charge_e": 0.63, "Löwdin_charge_e": 0.41, "H–O": {"length_Å": 0.975, "ICOHP_eV": -9.34, "ICOBI": 0.75}}], "lowest_and_highest_added_atom_over_the_starting_top_Å": [-3.57, 1.2], "mean_distance_to_the_nearest_like_added_atom_Å": {"F": 3.64, "H": 3.09}, "the_surface's_atoms": [{"atoms": "8 Al, bonded to 1 F of the added atoms", "rise_Å": 0.1, "Bader_charge_e": [2.57, 2.6], "change_of_Löwdin_charge_e": 0.01, "back_bonds_an_atom": {"before": 4.0, "kept": 3.6, "broken": 0.4, "new": {"O": 0.1}}, "kept_back_bonds": {"to": "O", "length_Å": [1.778, 1.802], "ICOHP_eV": [-6.12, -5.81], "ICOBI": [0.579, 0.522]}}, {"atoms": "1 Al, bonded to 2 F of the added atoms", "rise_Å": 1.27, "Bader_charge_e": [2.58, 2.6], "change_of_Löwdin_charge_e": 0.01, "back_bonds_an_atom": {"before": 4.0, "kept": 2.0, "broken": 2.0, "new": {"O": 1.0}}, "kept_back_bonds": {"to": "O", "length_Å": [1.778, 1.826], "ICOHP_eV": [-6.12, -5.46], "ICOBI": [0.565, 0.485]}}, {"atoms": "6 O, bonded to 1 H of the added atoms", "rise_Å": 0.19, "Bader_charge_e": [-1.7, -1.51], "change_of_Löwdin_charge_e": 0.13, "back_bonds_an_atom": {"before": 2.3, "kept": 2.0, "broken": 0.3}, "kept_back_bonds": {"to": "Al", "length_Å": [1.727, 1.85], "ICOHP_eV": [-7.0, -5.34], "ICOBI": [0.677, 0.473]}}], "broken_back_bonds_in_the_cell": 5}, "levels_eV": {"about": "The edges are the highest filled and lowest empty levels on the mesh, from the vacuum over the top face. The whole slab's are often states of its untreated back, so the upper half's take only levels with a third or more of their weight above about the starting slab's middle, and can jump by 1 eV or more as a level crosses that share. They are a thin slab's, which may be surface states, and aren't the bulk's ionisation energy or electron affinity.", "edges": {"r²SCAN+rVV10": {"before": {"whole_slab": [-7.21, -2.87], "upper_half": [-7.21, -2.87]}, "after": {"whole_slab": [-6.47, -2.04], "upper_half": [-6.47, -2.04]}}, "HSE06": {"before": {"whole_slab": [-8.04, -2.64], "upper_half": [-8.04, -2.64]}, "after": {"whole_slab": [-7.31, -1.83], "upper_half": [-7.31, -1.83]}}}, "rise_of_the_vacuum_level_over_the_held_atoms'_potential": {"r²SCAN+rVV10": -0.91, "RPBE": -0.86, "rev-vdW-DF2": -0.88, "HSE06": -0.91}}, "other_structures": {"others_that_r²SCAN+rVV10_relaxed_to_within_0.01_to_0.2_eV_a_cell": 4, "some_with_other_sites_or_bonds (which needn't be the next lowest)": [{"r²SCAN+rVV10_energy_above_this_one_eV_a_cell": 0.02, "added_atoms": "6 H bonded to 1 O; 2 F bonded to 1 Al; 2 F bonded to 2 Al; 2 F bonded to 2 Al, with at least one of those over 0.6 Å above it. Broken bonds of the surface's own: 5. New ones: 4."}, {"r²SCAN+rVV10_energy_above_this_one_eV_a_cell": 0.25, "added_atoms": "6 H bonded to 1 O; 5 F bonded to 1 Al; 1 F bonded to 2 Al. Broken bonds of the surface's own: 12. New ones: 12."}, {"r²SCAN+rVV10_energy_above_this_one_eV_a_cell": 0.98, "added_atoms": "5 H bonded to 1 O; 3 F bonded to 1 Al; 2 F bonded to 2 Al; 1 F bonded to 1 Al and 1 H; 1 H bonded to 1 F. Broken bonds of the surface's own: 0. New ones: 1."}]}, "structure": {"about": "Relaxed in r²SCAN+rVV10, in Cartesian Å, and without its 34 deepest atoms.", "cell": [[10.363, 0.0, 0.0], [-0.074, 10.699, 0.0], [0.0, 0.0, 30.0]], "added": ["F 0.88 5.65 13.29", "H 9.23 4.26 12.74", "F 1.50 0.07 12.25", "H 1.90 3.32 11.90", "H 2.73 10.00 11.82", "H 8.75 7.53 11.78", "F 0.36 2.35 11.50", "H 0.97 8.53 10.92", "F 4.79 8.05 10.04", "F 1.13 3.28 8.99", "F 6.42 2.84 8.78", "H 10.34 1.98 8.52"], "others": ["O 8.67 4.02 12.00", "O 9.05 6.64 11.98", "Al 0.45 6.34 11.84", "O 1.42 7.77 11.37", "O 2.66 3.48 11.33", "O 3.45 9.57 11.29", "Al 8.91 2.33 11.21", "O 7.24 1.71 11.16", "Al 7.81 5.47 11.07", "O 9.33 0.57 11.00", "O 6.20 4.42 11.00", "O 3.55 6.14 10.89", "O 6.64 6.83 10.88", "O 6.22 9.86 10.79", "Al 0.73 0.52 10.79", "O 4.67 1.63 10.68", "O 0.75 5.15 10.60", "Al 3.10 7.88 10.56", "Al 6.03 2.76 10.48", "Al 4.68 10.57 10.42", "Al 7.78 0.04 10.35", "Al 5.24 5.80 10.33", "Al 2.50 4.87 10.08", "Al 3.20 2.38 10.03", "Al 6.65 8.31 9.92", "O 8.34 8.99 9.89", "O 0.71 9.77 9.76", "O 2.20 0.99 9.73", "O 8.86 2.99 9.57", "O 8.62 5.58 9.53", "Al 9.99 4.38 9.42", "O 3.82 3.79 9.21", "O 2.60 8.40 8.91", "Al 9.79 8.96 8.89", "O 4.35 10.44 8.65", "Al 2.42 10.19 8.65", "O 7.26 0.45 8.61", "O 5.27 5.83 8.61", "O -0.04 7.31 8.51", "O 2.36 5.67 8.50", "Al 8.03 2.03 8.17", "O 9.77 1.29 8.16", "O 6.35 8.41 8.12", "Al 1.69 7.17 8.04", "Al 8.88 6.06 7.77", "Al 5.94 10.15 7.72", "O 10.00 4.68 7.69", "Al 4.01 4.95 7.60", "O 9.97 9.60 7.25", "Al 5.88 6.84 7.18", "O 7.27 5.50 7.12", "O 1.94 10.63 6.96", "Al 0.95 4.02 6.78", "Al 0.23 0.58 6.74", "O 4.10 6.63 6.67", "O 2.73 4.05 6.62", "O 7.60 2.53 6.50", "O 9.01 7.10 6.36", "O 1.59 7.61 6.33", "O 0.80 2.33 6.24", "O 5.13 4.17 6.17", "Al 10.31 8.27 6.16", "Al 6.88 4.15 6.11", "O 5.97 10.43 5.97", "O 6.33 7.54 5.53"]}, "notes_on_the_results": {"doubts": ["An added atom is bonded to a held one, so the slab is thin for this layer."]}, "run_times": ["r²SCAN+rVV10 relaxation of the starting surface in our DFT code, with other functionals' single points (99 atoms): 1,185 s on 16 vCPUs (Intel Xeon).", "r²SCAN+rVV10 relaxations of a gas in our DFT code, with other functionals' single points, 3 runs (2 to 4 atoms): 85 to 1,851 s each on 8 vCPUs (AMD EPYC).", "relaxations with the treatment undone, on the learned potential PET-MAD-S (1.6): 38 s on 16 vCPUs (Intel Xeon 6975P-C).", "HSE06 single points in our DFT code, from r²SCAN+rVV10's states (99 atoms): 407 s on 32 vCPUs (Intel Xeon).", "basin hopping on the learned potentials PET-MAD-XS and PET-MAD-S (1.6), 2 runs (111 atoms): 2,943 to 3,395 s each on 16 vCPUs (AMD EPYC).", "random changes to structures, with no calculation, 2 runs: 7 to 8 s each on 4 vCPUs (AMD EPYC).", "relaxations with a learned potential, and not DFT, 7 runs (111 atoms): 2 to 30 s each on one shared H100.", "r²SCAN+rVV10 relaxations of a coverage's candidates in our DFT code, with other functionals' single points, 2 runs (111 atoms): 508 to 3,206 s each on 16 vCPUs (AMD EPYC 9755, Intel Xeon).", "r²SCAN+rVV10 relaxations of the surfaces that products leave behind, in our DFT code, with other functionals' single points (108 atoms): 1,327 s on 16 vCPUs (AMD EPYC).", "HSE06 single points in our DFT code, from r²SCAN+rVV10's states (111 atoms): 66 s on one H100."]}